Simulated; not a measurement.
{"formula": "K3PaSn2S6", "space_group": "C2/m", "property": "point defect", "of": {"defect": "Sn vacancy"}, "method": {"name": "HSE06 supercell at one k-point, with the atoms held where r²SCAN+rVV10 left them after a search in PBEsol, and corrected for its size", "program": "VASP 6.6.1, with our DFT code for the band gap and the permittivities, and pydefect 0.10.1 for the correction"}, "notes": ["Charges from +2 to −2 were calculated, in a supercell of 48 atoms whose images lie 11.2 Å apart. There, at one mean-value k-point, away from Γ, VASP relaxed 28 defect structures with PBEsol, and then, with r²SCAN+rVV10, the best at each charge that the defect held. A relaxation stops, often at its first step in the second functional, once it is predicted to gain under 4 meV more in the first or 8 meV in the second, and that gain is counted. One that runs out of steps may have up to 50 meV left. The size correction (after Kumagai and Oba) uses a static permittivity of 7 to 42 by axis.", "The remaining notes are on the crystal's structure and ground state.", "Few compounds of Pa have been made, so a missing competing phase is likelier than usual.", "The gap in r²SCAN+rVV10 is typically 20 to 30% too narrow, by our tests.", "With spin–orbit coupling a gap in r²SCAN+rVV10 is usually too narrow, so it needn't be nearer the real one than the gap without."], "caution": "Some of these results are doubtful; see the notes after them.", "structure": {"cell": {"a": 7.24, "b": 12.52, "c": 7.479, "beta": 108.74}, "sites": [["K", "2a", 0, 0, 0], ["K", "4g", 0, 0.3246, 0], ["Pa", "2d", 0, 0.5, 0.5], ["Sn", "4h", 0, 0.1653, 0.5], ["S", "4i", 0.2609, 0, 0.7071], ["S", "8j", 0.2228, 0.3454, 0.7049]], "relaxed_in": "r²SCAN+rVV10", "starting_structure": "a calculated one from the Alexandria database"}, "values": {"host_band_gap_eV": 2.06, "stable_charges": [0, -2], "transition_levels": [{"charges": "0/-2", "above_valence_band_eV": 0.4, "below_conduction_band_eV": 1.66}]}, "ground_state": {"method": "r²SCAN+rVV10", "program": "our DFT code", "energy_above_hull_meV_per_atom": 0, "magnetic_order": "none"}, "notes_on_the_results": {"notes": ["VASP then ran HSE06 on two of the defect's structures and on the perfect cell, with the atoms held. Those are the states that were stable in r²SCAN or might become so, and the hybrid hasn't tested any other charge. The valence-band top is the perfect cell's highest level, moved by r²SCAN's step from its k-point to the true top, and the gap of 2.1 eV is HSE06's by our DFT code. These values leave out spin–orbit coupling, which narrows the ground state's gap by 0.16 eV.", "As the Fermi level rises through the gap, the defect's charge goes from 0 to −2. (0/−2) lies 0.40 eV above the valence-band top and 1.66 eV below the conduction-band bottom. It takes more than one electron at once (negative U), and there the charge −1 lies 0.31 eV higher by a hydrogen-like estimate. No positive state was found to be stable in the gap.", "Counting from the valence-band top, the study from r²SCAN+rVV10's energies, in the same gap, has (0/−2) at 0.38 eV.", "At a charge of −2, its 6 nearest S (at first 2.90 Å away) move about 0.1 Å outwards. At a charge of 0, its 6 nearest S (at first 2.90 Å away) move by up to 0.2 Å outwards.", "At a charge of 0 or above, the vacancy's holes can bond the anions around it in many ways. So further starting structures brought those anions together, or moved one towards the empty site. The most promising new structures, if any, were also relaxed in r²SCAN+rVV10, and count where it finds them clearly lower. A still lower one isn't ruled out. Much of the conduction-band bottom lies on Pa, whose 5f levels r²SCAN+rVV10 misplaces, so the defect's levels are less sure than usual."], "on_the_method": {"known_error": "This sort of defect wasn't checked systematically, but donors' levels deeper than 0.1 eV were 0.3 eV from measured ones on average, and anion vacancies' 0.5 eV."}}, "run_times": {"this_property": ["Our DFT code, r²SCAN single point, 2 runs (12 atoms): 7 s (30 k-points) and 18 s (5×5×5 k-mesh) on 4 vCPUs (AMD EPYC).", "Our DFT code, r²SCAN single point with band energies, 2 runs (12 atoms, 30 k-points): 7 s (bands at 56 k-points) and 9 s (bands at 77 k-points) on 16 vCPUs (AMD EPYC).", "Our DFT code, r²SCAN single point with band energies (12 atoms, 63 k-points, bands at 4 k-points): 15 s on 4 vCPUs (AMD EPYC).", "Our DFT code, HSE06 single point with band energies (12 atoms, 60 k-points, bands at 4 k-points): 3.3 min on 16 vCPUs (Intel Xeon).", "Our DFT code, r²SCAN DFPT Γ-point phonons, permittivity and Born charges with their ground state (12 atoms, 84 k-points, 128-point k-mesh for the field's response in a reduced basis, 1,152-point k-mesh for the sum of the electric susceptibility): 14 min on 16 vCPUs (AMD EPYC).", "pydefect, finite-size charge corrections, 23 runs: 2 to 4 s each on 4 vCPUs (AMD EPYC), summing to 56 s.", "Its runs, timed or not, include those on the perfect crystal, and the semilocal search for the defect's structures."]}}